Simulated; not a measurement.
{"formula": "SrLaCuS3", "space_group": "Cmcm", "property": "effective masses", "method": {"name": "r²SCAN without spin–orbit coupling or phonons, as the bare bands' conductivity masses, averaged over each edge's carriers at 300 K", "program": "The DFT code and BoltzTraP2 26.3.1", "known_error": "In our tests against HSE06 with spin–orbit coupling, r²SCAN's mean masses were 8% off for the electrons of 12 semiconductors and 13% off for the holes of nine, which were mostly too light."}, "notes": ["A carrier's mass is the harmonic mean over directions.", "The distance to the next band is the least at one k-point, among the states within 0.1 eV of the edge.", "Coordinates of k are in the reciprocal axes of the conventional cell.", "The remaining notes are on the crystal's structure and ground state.", "r²SCAN puts Cu's and Ag's filled d levels too high, so such a compound's gap is typically 0.6 to 1.1 eV too narrow, and can close."], "caution": "The crystal's structure or ground state is in some doubt; see the notes after the results.", "structure": {"cell": {"a": 4.055, "b": 12.969, "c": 10.869}, "sites": [["Sr", "4c", 0, 0.2509, 0.25], ["La", "4a", 0, 0, 0], ["Cu", "4c", 0, 0.5278, 0.25], ["S", "4c", 0, 0.9242, 0.25], ["S", "8f", 0, 0.3598, 0.5833]], "relaxed_in": "r²SCAN", "starting_structure": "a calculated one from the Open Quantum Materials Database"}, "values": {"electron_mass_mₑ": 0.75, "electron_masses_by_direction_mₑ": {"along a": 0.46, "along b": 1.1, "along c": 1.1}, "electron_density_of_states_mass_mₑ": 0.82, "effective_density_of_conduction_states_at_300_K_per_cm3": 1.9e+19, "conduction_bottom_at": "zone-boundary point k = (0, 1, 0)", "distance_to_the_next_conduction_band_eV": 0.38, "hole_mass_mₑ": 2.1, "hole_masses_by_direction_mₑ": {"along a": 1.4, "along b": 2.3, "along c": 3.2}, "hole_density_of_states_mass_mₑ": 2.9, "effective_density_of_valence_states_at_300_K_per_cm3": 1.2e+20, "valence_top_at": "Γ", "distance_to_the_next_valence_band_eV": 0.0}, "ground_state": {"method": "r²SCAN", "program": "dft", "energy_above_hull_meV_per_atom": 33, "magnetic_order": "none"}, "notes_on_the_results": {"notes": ["The remaining notes are on the crystal's structure and ground state.", "The crystal lies 33 meV per atom above another structure of this formula, one from the Materials Project in space group Pnma."]}, "run_times": {"this_property": ["r²SCAN single point with band energies, 3 runs (12 atoms, 48 k-points): from 6 s (bands at 1 k-point) to 19 s (bands at 50 k-points) on 4 vCPUs (AMD EPYC), summing to 36 s.", "r²SCAN single point with band energies, 4 runs (12 atoms, 48 k-points): from 17 s (bands at 320 k-points) to 34 s (bands at 251 k-points) on 16 vCPUs, summing to 86 s.", "BoltzTraP2, band interpolation and Boltzmann transport (12 atoms, 8 bands, 504 irreducible k-points): 22 s on 4 vCPUs (AMD EPYC).", "Together these used 27 vCPU-minutes."]}}